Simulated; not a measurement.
{"formula": "MnTiSe3", "space_group": "P2_1/m", "property": "one free layer's structure and bands, and the energy to peel it off the crystal", "method": {"name": "r²SCAN+rVV10, with HSE06 for the gap that is marked so", "program": "dft", "known_error": "Layers with moments or a Hubbard U are all but untested against measurement, and in our tests of r²SCAN+rVV10 on others its exfoliation energies lay within the wide scatter of measurements for three crystals and 35% under the one measurement for a fourth, the gaps of 11 monolayers were on average a fifth narrower than tunnelling spectra give on a substrate (which itself narrows them), and the ionisation energies of three dichalcogenides were within 0.15 eV of the usual values on a substrate, so that with the narrow gaps their affinities came out 0.4 to 0.6 eV too large, while wide-gap BN's ionisation energy was 1.5 eV too small. Those tests were all without HSE06."}, "notes": ["The gap is called direct or indirect in the zone of the layer's magnetic cell.", "X lies along the layer's a, and Y along its b.", "The layer's values leave out spin–orbit coupling.", "The free layer keeps the order of spins that it has within the crystal, and no other was tried.", "The shortest contact between the crystal's layers is Se–Se.", "The layer was relaxed with about 14 Å of vacuum between its images, keeping its symmetry, and wasn't tested for distortions or unstable vibrations. Its cell is converged to about 0.3% by its stress, with any steps made between relaxations in fixed cells.", "The space group and the ground state are the bulk crystal's, as are the sizes of the errors in the later notes, though their warnings about the method hold for the layer too.", "The remaining notes are on the crystal's structure and ground state.", "Without a U, the gap in r²SCAN+rVV10 of a compound with moments on an open d shell can be several times too narrow.", "r²SCAN+rVV10 can choose the wrong magnetic order, or give one to a crystal that really has none."], "caution": "Some of these results are doubtful; see the notes after them.", "values": {"exfoliation_energy_meV_per_Å2": 20.9, "exfoliation_energy_meV_per_atom": 49, "layer_band_gap_eV": 0.51, "layer_gap_is_direct": null, "layer_least_direct_gap_eV": 0.51, "layer_least_direct_gap_at": "Γ", "layer_band_gap_hse06_eV": 1.16, "layer_ionisation_energy_eV": 5.69, "layer_electron_affinity_eV": 5.18, "layer_magnetic_order": "antiferromagnetic", "layer_thickness_between_outermost_nuclei_Å": 6.31, "layer_strain_when_freed_percent": 0.0, "layer_spacing_in_the_crystal_Å": 9.22, "shortest_contact_between_layers_Å": 3.63}, "structure": {"free_layer": {"layer_group_in_its_standard_setting": "p2_1/m11", "cell": {"a": 3.667, "b": 12.883, "gamma": 90.0}, "columns": ["element", "x", "y", "height_Å", "moment_within_its_sphere_μB"], "atoms": [["Mn", 0.75, 0.4627, -1.69, -4.22], ["Mn", 0.75, 0.9627, -1.69, 4.22], ["Mn", 0.25, 0.0373, 1.69, 4.22], ["Mn", 0.25, 0.5373, 1.69, -4.22], ["Ti", 0.25, 0.1945, -1.82, 0.16], ["Ti", 0.25, 0.6945, -1.82, -0.16], ["Ti", 0.75, 0.3055, 1.82, -0.16], ["Ti", 0.75, 0.8055, 1.82, 0.16], ["Se", 0.25, 0.0432, -3.157, -0.01], ["Se", 0.25, 0.5432, -3.157, 0.01], ["Se", 0.75, 0.2899, -2.983, 0.0], ["Se", 0.75, 0.7899, -2.983, 0.0], ["Se", 0.75, 0.1308, -0.047, 0.03], ["Se", 0.75, 0.6308, -0.047, -0.03], ["Se", 0.25, 0.3692, 0.047, -0.03], ["Se", 0.25, 0.8692, 0.047, 0.03], ["Se", 0.25, 0.2101, 2.983, 0.0], ["Se", 0.25, 0.7101, 2.983, 0.0], ["Se", 0.75, 0.4568, 3.157, 0.01], ["Se", 0.75, 0.9568, 3.157, -0.01]], "relaxed_in": "r²SCAN+rVV10"}, "bulk_crystal": {"cell": {"a": 6.441, "b": 3.667, "c": 9.453, "beta": 102.85}, "sites": [["Mn", "2e", 0.1368, 0.25, 0.1823], ["Ti", "2e", 0.3275, 0.25, 0.8036], ["Se", "2e", 0.5278, 0.25, 0.3259], ["Se", "2e", 0.7385, 0.25, 0.0038], ["Se", "2e", 0.9754, 0.25, 0.661]], "relaxed_in": "r²SCAN+rVV10", "starting_structure": "a calculated one from the Alexandria database"}}, "ground_state": {"method": "r²SCAN+rVV10", "program": "dft", "energy_above_hull_meV_per_atom": 84, "magnetic_order": "antiferromagnetic"}, "notes_on_the_results": {"notes": ["The layer's gap comes out indirect, with its valence top at Γ and its conduction bottom at a point 0.3 of the way from Γ to Y, but by under 0.1 eV, too little for the method to settle.", "In HSE06, by the DFT code, at the same positions and without spin–orbit coupling, the layer's gap is 1.16 eV. The crystal's gap in HSE06 is 0.94 eV.", "The cell given is the layer's magnetic one, with 2 times the area of its chemical cell."]}, "run_times": {"this_property": ["r²SCAN+rVV10 single point, 11 runs (20 atoms, spin-polarised): from 13 s (27 k-points, cell with vacuum) to 26 s (108 k-points) on 16 vCPUs, summing to 3.5 min.", "r²SCAN+rVV10 relaxation in a fixed cell, 3 runs (20 atoms, 27 k-points, spin-polarised, cell with vacuum): from 23 s to 30 s (both of those: 6 steps) on 16 vCPUs (AMD EPYC), summing to 79 s.", "r²SCAN+rVV10 single point with band energies, 2 runs (20 atoms, 27 k-points, spin-polarised, cell with vacuum): 34 s (bands at 12 k-points) and 66 s (bands at 55 k-points) on 16 vCPUs (AMD EPYC).", "HSE06 single point with band energies (20 atoms, 6 k-points, bands at 4 k-points, spin-polarised, cell with vacuum): 64 s on 32 vCPUs (AMD EPYC).", "HSE06 single point with band energies (20 atoms, 18 k-points, bands at 2 k-points, spin-polarised): 64 s on 16 vCPUs (AMD EPYC).", "PBEsol+U single point (20 atoms, 6 k-points, spin-polarised): 8 s on 4 vCPUs (AMD EPYC).", "HSE06 single point (20 atoms, 18 k-points, spin-polarised): 36 s on 16 vCPUs (AMD EPYC).", "Together these used 2.8 vCPU-hours."]}}